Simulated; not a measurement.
{"fragment": "H", "formula": "H", "covered_by": "F*, 18 in the cell, or 14.5 a nm²", "face": "tetragonal WSi₂(112)", "about": "Part of a network of reactions for the thermal atomic layer deposition of WSi2 on itself. The slab was cut from the crystal at rev-vdW-DF2's lattice (a = 3.226, c = 7.858 Å), and is 8.4 Å thick, with its lowest 57% of atoms held and Si outermost. In rev-vdW-DF2 it had the lowest surface energy of 19 endings of 9 low-index faces that aren't polar, each in its smallest cell, at chemical potentials midway between those of the film's equilibria with its two neighbouring solids. In rev-vdW-DF2's tests of this slab with Cl, CO and an adatom, a finer k-mesh than the energies' moved an energy of adsorption by up to 0.005 eV (0.3%), a wider cell (where the site was the same) by 0.04 eV (2.4%), and more held layers by 0.09 eV (5.5%), where the percentages are of those energies' mean size. Its outer atoms shift off their symmetric places, in patterns that lie within 0.02 eV a cell of one another. The film is taken to be this form of the crystal, though it may grow in another, or be amorphous.", "method": "Plane-wave PAW DFT in our DFT code. rev-vdW-DF2 made the structures and vibrations, from starts that learned potentials proposed, and r²SCAN+rVV10, optB88-vdW and RPBE are single points on those structures. optB88-vdW is close kin to rev-vdW-DF2, so their agreement shows little. RPBE has no dispersion, so it binds large fragments too weakly, to the slab and to each other. A star marks what is adsorbed. Energies are electronic, with no zero-point energy unless they say so. PET-MAD ran with D3 dispersion. The slab is W24Si60, with its lowest 48 atoms held, in a cell of 1.24 nm² by 25 Å, with a dipole correction. Its k-mesh is 2×2 shifted for structures and 3×3 for energies, which are extrapolated from a Gaussian smearing of 0.2 eV. Each energy had a search for lower electronic states. rev-vdW-DF2's also tested for a magnet, and the other methods have spin only where it found one. In a bond or a structure the slab's atoms are marked (s) and the layer's (l), and z is from the slab's highest atom under the layer alone. Atoms count as bonded within 1.22 times the sum of their covalent radii plus 0.1 Å, and hollows of different stacking aren't told apart. Wavenumbers are with the slab held still, so by the reduced mass the stretch of a bond to one of its atoms is too low, by up to about half where that atom is much the lighter. The layer is held still too, so the stretch of a heavy atom's bond to one of its light atoms can be several times too low. The layer's copies are spectators, and whatever the equation names is added to them. Every structure has that same count, which stay whole on the slab but are arranged anew, and its energy is taken against the layer alone, as its own search arranged it, which needn't be the lowest way. What is added can squeeze the spectators into the rest of a small cell, which can cost more than on a wide face at this coverage. Only a metal atom that is added, bare or in a complex, may bond to spectators, and not if one of its ligands is their like. Any other bond to one counts as another species, and so as another step. Whether such a layer would form, or last at a process's temperature, isn't tested here.", "the_layer_alone_in_rev-vdW-DF2": {"copies_by_their_bonds": {"F to 1 Si": 12, "F to 1 Si and 1 W": 4, "F to 2 Si": 2}, "it_rebuilds_the_face": "It moves atoms of the slab by up to about 1.5 Å."}, "known_errors": ["Against 9 binding energies of H, O and small molecules on Ru, Rh and Ir, derived from measurements, the mean absolute error was 0.33 eV (29% of the mean size) in rev-vdW-DF2, 0.49 (43%) in r²SCAN+rVV10, 0.33 (29%) in optB88-vdW and 0.29 (25%) in RPBE. In rev-vdW-DF2, all of them were too strong. RPBE's error is mostly that of NH₃ and two alkanes, which it binds too weakly or not at all. In rev-vdW-DF2, 7 differences between them of over 0.2 eV (0.61 on average) were 25% off, and 100% had the right sign. So rev-vdW-DF2 missed our pass mark (0.2 eV and 25%, with differences under 50% off and 85% right in sign). Trends between faces are barely tested. No measured case had a halogen, a precursor or a large ligand, or was on Mo or a compound.", "That check is of clean faces. Among spectators only two values were checked, water's binding among O on Ru and CO's barrier to burning among O on Rh (with 0.44 of a layer, against the measured 0.5), and the mean absolute error was 0.18 eV (20% of the mean size) in rev-vdW-DF2, 0.33 (37%) in r²SCAN+rVV10, 0.18 (21%) in optB88-vdW and 0.27 (30%) in RPBE. These are too few for a pass.", "A lower arrangement may exist. A fragment that is no step's reactant has seldom had such a start.", "Of 161 random states and tops on covered faces, a search twice as long from another seed found one lower by over 0.1 eV for 29 (18%), by 1.12 eV at most, and only a higher one for 25. It found one for 1 of the 2 that had none.", "In 14 random cases with no spin in the narrower cells, VASP's r²SCAN+rVV10 gave the saddles' heights over their two ends within 0.008 eV of this program's on average (1.0% of their mean size), and 0.04 eV at worst."], "search": "The learned potential PET-MAD relaxed 124 starts, and then 64 changes to the lowest. Some were set aside, as a spectator rose out of contact with the slab (9 starts); one of the slab's atoms left its site (6 starts); it bonded to a spectator (4 starts). Another learned potential relaxed the lowest again. DFT relaxed 4 of the proposed structures.", "reaction": "0.5 H2(g) → H*", "its_energy_eV": {"covered": {"rev-vdW-DF2": -0.16, "r²SCAN+rVV10": -0.24, "optB88-vdW": -0.14, "RPBE": -0.08, "range": "0.16 eV, 103% of their mean size (0.10 eV without RPBE)", "signs": "agree"}, "clean": {"rev-vdW-DF2": -0.57, "r²SCAN+rVV10": -0.68, "optB88-vdW": -0.58, "RPBE": -0.52}}, "rise_from_the_clean_face_eV": {"rev-vdW-DF2": 0.41, "r²SCAN+rVV10": 0.45, "optB88-vdW": 0.44, "RPBE": 0.44, "range": "0.04 eV, 9% of their mean size (0.04 eV without RPBE)", "signs": "agree"}, "in_rev-vdW-DF2": {"bonded": "H to 1 Si and 1 W", "bonded_on_the_clean_face": "H to 1 Si", "bonds_to_the_slab_Å": {"H1–Si(s)": [1.62], "H1–W(s)": [1.9]}, "bader_charge_e": -0.53, "work_function_eV": {"the_layer_alone": 6.45, "with_it": 6.46}, "wavenumbers_cm-1": "548 1205 1459", "to_the_nearest_spectators_Å": ["H1–F(l) 2.46", "H1–F(l) 2.50", "H1–F(l) 2.65"], "structure_Å": "H1 0.00 0.00 -1.01; W(s) -0.15 -1.36 -2.32; Si(s) -0.99 1.05 -1.75; F(l) -1.12 -2.11 -0.42; F(l) 2.22 0.97 -0.37; F(l) -0.93 1.88 0.61"}, "notes_on_the_results": {"doubts": ["H*, with the layer, moves an atom of the slab by about 1.73 Å, so it doesn't simply lie on the face as that was cut."]}, "run_times": ["a search for a fragment's layers with the learned potential PET-MAD (113 atoms): 4,293 s on 16 vCPUs (AMD EPYC).", "anneals by molecular dynamics, and relaxations with a learned potential, and not DFT (102 atoms): 101 s on one shared H100.", "relaxations with a learned potential, and not DFT, 2 runs (102 to 103 atoms): 1 to 2 s each on one shared H100.", "rev-vdW-DF2 relaxation of a slab in our DFT code, 9 runs (102 to 103 atoms): 57 to 160 s each on 16 vCPUs (AMD EPYC, Intel Xeon).", "rev-vdW-DF2 single point on a slab in our DFT code, with a search for lower electronic states, 5 runs (102 to 103 atoms): 22 to 308 s each on 16 vCPUs (AMD EPYC, Intel Xeon).", "a search for a fragment's poses with the learned potential PET-MAD (85 atoms): 98 s on 16 vCPUs (AMD EPYC).", "a search for a fragment's poses among spectators with the learned potential PET-MAD (103 atoms): 994 s on 16 vCPUs (AMD EPYC).", "r²SCAN+rVV10 single point on a slab in our DFT code, with a search for lower electronic states, 3 runs (102 to 103 atoms): 188 to 361 s each on 16 vCPUs (AMD EPYC, Intel Xeon).", "optB88-vdW single point on a slab in our DFT code, with a search for lower electronic states, 3 runs (102 to 103 atoms): 36 to 65 s each on 16 vCPUs (AMD EPYC).", "RPBE single point on a slab in our DFT code, with a search for lower electronic states, 3 runs (102 to 103 atoms): 33 to 96 s each on 16 vCPUs (AMD EPYC, Intel Xeon).", "rev-vdW-DF2 force constants of an adsorbate by finite differences in our DFT code (103 atoms): 108 s on 16 vCPUs (AMD EPYC)."]}